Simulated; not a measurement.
{"formula": "Zr4FeAl", "space_group": "P4/mcc", "property": "plasma frequency and Fermi velocity", "method": {"name": "r²SCAN", "program": "The DFT code and BoltzTraP2 26.3.1", "known_error": "In our tests on 28 metals, its plasma frequencies missed the measured ones by 13% in the median and were mostly too high, most of all in the magnets Fe and FeSn, at 1.7 and 2.6 times the measured."}, "notes": ["BoltzTraP2 interpolated the bands from 768 irreducible k-points. The sums over the Fermi surface are at 300 K, without spin–orbit coupling. The plasma frequency is Drude's, unscreened. All electrons are taken to have one mean free path λ, which isn't calculated. Correlations that make electrons heavier are left out.", "These are the figures of the magnetic order that is given, and can change much with that order.", "The remaining notes are on the crystal's structure and ground state.", "r²SCAN puts the magnetic metals Cr, Fe and Co too low in energy beside many of their compounds, so one that has been made can seem unstable, most of all where that element is among its competing phases.", "r²SCAN can give a metal moments that are too large, or that the real one lacks, and can choose the wrong order."], "caution": "The crystal's structure or ground state is in some doubt; see the notes after the results.", "values": {"plasma_frequency_eV": 2.06, "rms_fermi_velocity_1e5_m_per_s": 1.84, "resistivity_times_mean_free_path_1e-16_ohm_m2": 24.2, "lowest_plasma_frequency_eV": 1.67, "highest_plasma_frequency_eV": 2.66, "resistivity_times_mean_free_path_along_best_axis_1e-16_ohm_m2": 15.4, "resistivity_times_mean_free_path_along_worst_axis_1e-16_ohm_m2": 33.8}, "structure": {"cell": {"a": 6.716, "c": 5.357}, "sites": [["Zr", "8m", 0.1493, 0.3305, 0], ["Fe", "2a", 0, 0, 0.25], ["Al", "2c", 0.5, 0.5, 0.25]], "relaxed_in": "r²SCAN", "starting_structure": "a calculated one from the Alexandria database"}, "ground_state": {"method": "r²SCAN", "program": "dft", "energy_above_hull_meV_per_atom": 81, "magnetic_order": "antiferromagnetic", "kind_of_order_is_decided_in_this_method": false}, "notes_on_the_results": {"notes": ["The plasma frequency is 1.67 eV in the ab plane and 2.66 along c, with a root mean square of 2.06. On their own k-mesh, these sums have 0.97 states per eV and atom at the Fermi level.", "The resistivity times λ is 33.8 × 10⁻¹⁶ Ω m² in the ab plane and 15.4 along c, with a harmonic mean of 24.2.", "The remaining notes are on the crystal's structure and ground state.", "The magnetic order is undecided, since the lowest states are too close to rank with confidence."]}, "run_times": {"this_property": ["r²SCAN single point with band energies, 11 runs (24 atoms, 180 k-points, spin-polarised): from 29 s (bands at 27 k-points) to 2.7 min (bands at 320 k-points) on 16 vCPUs, summing to 16 min.", "BoltzTraP2, band interpolation and Boltzmann transport, 5 runs (24 atoms, 36 bands): from 4 s (27 irreducible k-points) to 15 s (768 irreducible k-points) on 4 vCPUs (AMD EPYC), summing to 39 s.", "Together these used 4.4 vCPU-hours."]}}